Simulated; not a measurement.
{"formula": "Ag2FeGeSe4", "space_group": "Pmn2_1", "property": "Bader charges", "method": {"name": "r²SCAN, with Bader's analysis of the density", "program": "our DFT code", "known_error": "In our tests on over 100 crystals, our DFT code's and VASP's mean charges of an element differed by 0.01 e in the median, and by about 0.3 e at most, in perchlorates, where our DFT code's match a calculation with all the electrons."}, "notes": ["A Bader charge is not an oxidation state: in a salt it's usually smaller, and in an alloy it also counts how the atoms share the space.", "Our own script averages the atoms' charges, and gives any maximum of the density on a bond between two like atoms of a non-metal or metalloid to those atoms.", "The remaining notes are on the crystal's structure and ground state.", "r²SCAN can choose the wrong magnetic order, or give one to a crystal that really has none."], "caution": "The crystal's structure or ground state is in some doubt; see the notes after the results.", "values": {"mean_charges_e": {"Ag": 0.35, "Fe": 0.96, "Ge": 1.0, "Se": -0.66}, "mean_basin_volumes_Å3": {"Ag": 23.4, "Fe": 14.7, "Ge": 16.5, "Se": 30.0}}, "structure": {"cell": {"a": 7.962, "b": 7.293, "c": 6.824}, "sites": [["Ag", "4b", 0.2431, 0.1775, 0], ["Fe", "2a", 0, 0.3468, 0.4731], ["Ge", "2a", 0, 0.6626, 0.9816], ["Se", "2a", 0, 0.3674, 0.8316], ["Se", "2a", 0, 0.6487, 0.3323], ["Se", "4b", 0.2526, 0.1713, 0.3828]], "relaxed_in": "r²SCAN", "starting_structure": "a calculated one from the Materials Cloud three-dimensional crystals database, as copied in the data set Massive Atomic Diversity"}, "ground_state": {"method": "r²SCAN", "program": "our DFT code", "energy_above_hull_meV_per_atom": 19, "magnetic_order": "antiferromagnetic"}, "notes_on_the_results": {"notes": ["The remaining notes are on the crystal's structure and ground state.", "Without a U, the gap in r²SCAN of a compound with moments on an open d shell can be several times too narrow."]}, "run_times": {"this_property": ["Our DFT code, r²SCAN single point with Bader charges (32 atoms, 64 k-points, spin-polarised): 3.4 min on 16 vCPUs (Intel Xeon)."]}}